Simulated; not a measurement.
{"formula": "GaNb4Te8", "space_group": "R3m", "property": "effective masses", "method": {"name": "r²SCAN+rVV10 without spin–orbit coupling or phonons, as the bare bands' conductivity masses, averaged over each edge's carriers at 300 K", "program": "The DFT code and BoltzTraP2 26.3.1", "known_error": "We have no test on magnets or on bands as narrow as its holes', whose masses depend strongly on the functional, and whose real carriers often hop as small polarons."}, "notes": ["A carrier's mass is the harmonic mean over directions.", "The distance to the next band is the least at one k-point, among the states within 0.1 eV of the edge.", "A density-of-states mass is that of one band with both spins which would hold as many carriers.", "Spin–orbit coupling on its heavy atoms can change the masses markedly.", "The moments are held in their order, which a real crystal may have lost at 300 K. Another order, even of nearly the same energy, can halve or double a heavy mass.", "Coordinates of k are in the reciprocal axes of the conventional cell.", "The remaining notes are on the crystal's structure and ground state.", "r²SCAN+rVV10 can choose the wrong magnetic order, or give one to a crystal that really has none."], "caution": "Some of these results are doubtful; see the notes after them.", "values": {"electron_mass_mₑ": 1.1, "electron_masses_by_direction_mₑ": {"in the ab plane": 0.97, "along c": 1.7}, "electron_density_of_states_mass_mₑ": 1.6, "effective_density_of_conduction_states_at_300_K_per_cm3": 5.1e+19, "conduction_bottom_at": "zone-boundary point k = (0, 0.5, 1)", "distance_to_the_next_conduction_band_of_its_spin_eV": 0.23, "distance_to_the_conduction_bottom_of_the_other_spin_eV": 0.16, "hole_mass_mₑ": 3.2, "hole_masses_by_direction_mₑ": {"in the ab plane": 4.8, "along c": 1.9}, "hole_density_of_states_mass_mₑ": 4.3, "effective_density_of_valence_states_at_300_K_per_cm3": 2.2e+20, "valence_top_at": "near k = (0.14, 0, 0.71)", "distance_to_the_next_valence_band_of_its_spin_eV": 0.17, "distance_to_the_valence_top_of_the_other_spin_eV": 0.12}, "structure": {"cell": {"a": 7.859, "c": 19.689}, "sites": [["Ga", "3a", 0, 0, 0], ["Nb", "3a", 0, 0, 0.3895], ["Nb", "9b", 0.2044, 0.7956, 0.1975], ["Te", "3a", 0, 0, 0.1337], ["Te", "3a", 0, 0, 0.6357], ["Te", "9b", 0.1804, 0.8196, 0.4482], ["Te", "9b", 0.1795, 0.8205, 0.9491]], "relaxed_in": "r²SCAN+rVV10", "starting_structure": "a calculated one, made by putting other elements into a structure from the Materials Project or the Crystallography Open Database and relaxing it with the learned potential PET-OMat"}, "ground_state": {"method": "r²SCAN+rVV10", "program": "dft", "energy_above_hull_meV_per_atom": 12, "magnetic_order": "ferromagnetic"}, "notes_on_the_results": {"notes": ["The gap of these bands, 0.26 eV, is well under HSE06's, 0.70, but HSE06 can overstate the gaps of such compounds, so either may be the nearer.", "The real crystal may be a metal, without these band edges.", "The remaining notes are on the crystal's structure and ground state.", "The crystal's relaxation began in space group F-43m with 13 atoms in the primitive cell, and didn't keep that symmetry.", "Calculated moments can open a gap as narrow as this crystal's in one that is really a metal, as r²SCAN's do in TaSe₂, though a real gap may also be wider."]}, "run_times": {"this_property": ["r²SCAN+rVV10 single point with band energies, 6 runs (13 atoms, 5×5×5 k-mesh, spin-polarised): from 22 s (bands at 1 k-point) to 2.6 min (bands at 320 k-points) on 16 vCPUs, summing to 6.8 min.", "BoltzTraP2, band interpolation and Boltzmann transport (13 atoms, 14 bands, 392 irreducible k-points): 6 s on 4 vCPUs (AMD EPYC).", "Together these used 1.8 vCPU-hours."]}}